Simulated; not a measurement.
{"material": "Hf3Sb", "space_group": "I-4 (82)", "method": "Plane-wave PAW DFT in our DFT code, on a perfect, fully ordered crystal, which may really be disordered, or stable only at another pressure or temperature. The main method, r²SCAN, relaxed it at 0 K within its space group, and searched its primitive cell for a lower electronic or magnetic state. Its Fermi surface is in r²SCAN, PBEsol, LAK (the meta-GGA of Lebeda, Aschebrock and Kümmel), HSE06 and r²SCAN with spin–orbit coupling, all from that structure and any moments, with no further search. Spin–orbit coupling is left out unless it's named. The interpolated bands were cut into sheets at a row of energies, for a thermal mean at 295 K, and Chambers's formula was summed over the electrons' semiclassical orbits on them, without magnetic breakdown. Except in any section on phonons, the scattering isn't calculated. Every state is assumed to have either the same mean free path λ or the same relaxation time, whose size then cancels from the weak-field Hall coefficient. In r²SCAN with spin–orbit coupling the sheets are the program's coarser ones, since the run with the usual ones failed. The Hall tensors for assumed scattering in r²SCAN with spin–orbit coupling, at 295 K, and any bands' parts of them, come instead from further runs, in which our own code summed the weak-field limit of Chambers's formula over the sheets' triangles, with no orbits. Those sheets were cut at the usual accuracy.", "definitions": "The Hall tensor R is that of E = (R B) × J, and is negative for electrons. Its mean is a third of its trace. The Hall density is 1/|eR|, from that mean, and counts the carriers only for a single round pocket. ρλ is the resistivity times an equal path, and its mean is that of the mean conductivity. The Hall mobility is the size of the mean R over the mean resistivity, so in an anisotropic metal it mixes directions. It's left out where the anisotropy is extreme, or puts it above the mobility for every choice of axes. The ballistic conductance is per area of the named plane. x lies along a, y in the plane of a and b, and z at right angles to both.", "tests": "Our tests, as shares of a Hall tensor's largest component (or of 0.5e-10 m³/C, if that is more), for assumed scattering: in the main method, finer meshes and sheets moved about 4,000 metals' tensors at 0 K by a median 0.3%, about one in 100 by over 10%, and the worst by 56%. Our own sum over the triangles stands in for the orbits where the usual sheets failed, where ρλ differs over tenfold between directions, or where the tensors at 0 and 295 K lie very far apart. In PBEsol, VASP with BoltzTraP2 repeated 131 cells of up to 8 atoms within a median 2.5% for equal paths and 5% for equal times, though a tenth were over about 20% off, and the worst 73%. The finer settings moved the mean transverse magnetoresistance at 100 T nm by a median 0.3% of itself and up to 20%, where it's over 0.001%. HSE06's k-mesh is twice as coarse as the others', and neither it nor the phonons' meshes were tested.", "lab_check": "Our Hall coefficients missed their lab check, which was fixed beforehand for equal paths. In 15 nonmagnetic compounds at room temperature, two of them silicides and none an aluminide, the main method's differed from the measured ones by a median 59%, with one sign wrong, and 5 of 14 elements' signs were wrong too. For equal times the compounds' differed by 57%, with no sign wrong. With the phonons' own scattering they differed by 39%, with no sign wrong, in the 14 that gave a value. Most of the measurements are of films or were read off figures, and three doubtful ones were left out. Other studies of three of our worst misses, which we looked for only afterwards, differ from those used by up to tenfold and lie nearer to ours, so these figures may overstate our errors up to twofold.", "series": ["The Hf–Sb system: Hall coefficients"], "doubts": ["Some of these results are doubtful; see the notes after them."], "with_the_phonons'_scattering": "Its phonons weren't calculated, so its stability is unchecked too.", "Hall_coefficient_at_295_K_for_assumed_scattering_1e-10_m3_C": {"r²SCAN": {"equal_mean_free_paths": {"field along a": -7.67, "field along c": -6.9, "mean": -7.41}, "equal_relaxation_times": {"field along a": -17.9, "field along c": -5.94, "mean": -13.9}}, "PBEsol": {"equal_mean_free_paths": {"field along a": -6.43, "field along c": 0.574, "mean": -4.09}, "equal_relaxation_times": {"field along a": -19.7, "field along c": 1.31, "mean": -12.7}}, "LAK": {"equal_mean_free_paths": {"field along a": -8.38, "field along c": -7.19, "mean": -7.98}, "equal_relaxation_times": {"field along a": -16.8, "field along c": -5.93, "mean": -13.2}}, "HSE06": {"equal_mean_free_paths": {"field along a": -11.0, "field along c": -13.9, "mean": -11.9}, "equal_relaxation_times": {"field along a": -17.4, "field along c": -14.2, "mean": -16.3}}, "r²SCAN with spin–orbit coupling": {"equal_mean_free_paths": {"field along a": -9.05, "field along c": -5.23, "mean": -7.77}, "equal_relaxation_times": {"field along a": -15.9, "field along c": -6.43, "mean": -12.7}}}, "its_mean_for_equal_paths": {"sign": "All 5 methods with a value have it negative, though they share that assumption.", "range_across_methods_1e-10_m3_C": 7.81, "as_percent_of_their_mean_size": 100.0}, "from_that_mean": {"r²SCAN": {"sign": "as of electrons", "Hall_density_1e22_per_cm3": 0.842, "Hall_density_per_atom": 0.187, "Hall_mobility_for_each_nm_of_path_cm2_V_s": 1.63}, "PBEsol": {"sign": "as of electrons", "Hall_density_1e22_per_cm3": 1.52, "Hall_density_per_atom": 0.339, "Hall_mobility_for_each_nm_of_path_cm2_V_s": 0.921}, "LAK": {"sign": "as of electrons", "Hall_density_1e22_per_cm3": 0.782, "Hall_density_per_atom": 0.174, "Hall_mobility_for_each_nm_of_path_cm2_V_s": 1.77}, "HSE06": {"sign": "as of electrons", "Hall_density_1e22_per_cm3": 0.524, "Hall_density_per_atom": 0.116, "Hall_mobility_for_each_nm_of_path_cm2_V_s": 2.54}, "r²SCAN with spin–orbit coupling": {"sign": "as of electrons", "Hall_density_1e22_per_cm3": 0.803, "Hall_density_per_atom": 0.178, "Hall_mobility_for_each_nm_of_path_cm2_V_s": 1.69}}, "by_band_in_r²SCAN_for_equal_paths": {"about": "The bands near the Fermi level, upwards in energy, but for those with next to no part. Two that a screw axis sticks together on a face of the zone count as one.", "bands": [{"percent_of_the_conductivity": 0.7, "part_of_the_mean_Hall_coefficient_1e-10_m3_C": 0.687}, {"percent_of_the_conductivity": 43.4, "part_of_the_mean_Hall_coefficient_1e-10_m3_C": 1.82}, {"percent_of_the_conductivity": 54.3, "part_of_the_mean_Hall_coefficient_1e-10_m3_C": -8.55}, {"percent_of_the_conductivity": 1.7, "part_of_the_mean_Hall_coefficient_1e-10_m3_C": -1.37}]}, "magnetoresistance": {"about": "The rise of the resistivity in a field, in % and to no finer than 0.001, for equal paths. It depends only on the field times the path. A mean is over fields and currents along x, y and z. These values have no lab check.", "transverse_mean": {"r²SCAN": {"100 T nm": 2.5, "1000 T nm": 64.0}, "PBEsol": {"100 T nm": 2.7, "1000 T nm": 76.0}, "LAK": {"100 T nm": 2.5, "1000 T nm": 64.0}, "HSE06": {"100 T nm": 2.1, "1000 T nm": 50.0}, "r²SCAN with spin–orbit coupling": {"100 T nm": 2.7, "1000 T nm": 65.0}}, "longitudinal_mean": {"r²SCAN": {"100 T nm": 1.1, "1000 T nm": 21.0}, "PBEsol": {"100 T nm": 1.2, "1000 T nm": 23.0}, "LAK": {"100 T nm": 1.1, "1000 T nm": 23.0}, "HSE06": {"100 T nm": 0.93, "1000 T nm": 19.0}, "r²SCAN with spin–orbit coupling": {"100 T nm": 1.1, "1000 T nm": 21.0}}, "in_r²SCAN_at_100_T_nm": {"field along x": {"current along x": 1.5, "current along y": 4.6, "current along z": 1.2}, "field along y": {"current along x": 4.6, "current along y": 1.5, "current along z": 1.2}, "field along z": {"current along x": 1.7, "current along y": 1.7, "current along z": 0.3}}}, "Fermi_surface": {"r²SCAN": {"rho_lambda_1e-16_ohm_m2": {"along a": 62.1, "along c": 29.8, "mean": 45.6}, "mean_speed_1e5_m_s": 1.98, "ballistic_conductance_1e15_S_m2": {"(001)": 0.21, "(100)": 0.131, "(110)": 0.135, "(101)": 0.2, "(111)": 0.194}}, "PBEsol": {"rho_lambda_1e-16_ohm_m2": {"along a": 53.3, "along c": 33.4, "mean": 44.5}, "mean_speed_1e5_m_s": 1.74, "ballistic_conductance_1e15_S_m2": {"(001)": 0.199, "(100)": 0.149, "(110)": 0.151, "(101)": 0.192, "(111)": 0.187}}, "LAK": {"rho_lambda_1e-16_ohm_m2": {"along a": 61.9, "along c": 29.1, "mean": 45.0}, "mean_speed_1e5_m_s": 2.08, "ballistic_conductance_1e15_S_m2": {"(001)": 0.214, "(100)": 0.132, "(110)": 0.135, "(101)": 0.204, "(111)": 0.197}}, "HSE06": {"rho_lambda_1e-16_ohm_m2": {"along a": 69.2, "along c": 28.6, "mean": 47.0}, "mean_speed_1e5_m_s": 2.48, "ballistic_conductance_1e15_S_m2": {"(001)": 0.211, "(100)": 0.119, "(110)": 0.122, "(101)": 0.201, "(111)": 0.194}}, "r²SCAN with spin–orbit coupling": {"rho_lambda_1e-16_ohm_m2": {"along a": 62.1, "along c": 30.5, "mean": 46.1}, "mean_speed_1e5_m_s": 1.9, "ballistic_conductance_1e15_S_m2": {"(001)": 0.206, "(100)": 0.13, "(110)": 0.134, "(101)": 0.197, "(111)": 0.191}}}, "at_0_K": {"Hall_coefficient_1e-10_m3_C": {"r²SCAN": {"equal_mean_free_paths": {"field along a": -7.78, "field along c": -17.3, "mean": -10.9}, "equal_relaxation_times": {"field along a": -15.7, "field along c": -8.63, "mean": -13.4}}, "PBEsol": {"equal_mean_free_paths": {"field along a": -4.86, "field along c": -6.11, "mean": -5.28}, "equal_relaxation_times": {"field along a": -16.9, "field along c": -0.9, "mean": -11.6}}, "LAK": {"equal_mean_free_paths": {"field along a": -9.46, "field along c": -14.1, "mean": -11.0}, "equal_relaxation_times": {"field along a": -14.6, "field along c": -6.53, "mean": -11.9}}, "HSE06": {"equal_mean_free_paths": {"field along a": -12.5, "field along c": -18.1, "mean": -14.4}, "equal_relaxation_times": {"field along a": -16.0, "field along c": -13.3, "mean": -15.1}}, "r²SCAN with spin–orbit coupling": {"equal_mean_free_paths": {"field along a": -9.51, "field along c": -10.3, "mean": -9.79}, "equal_relaxation_times": {"field along a": -16.0, "field along c": -7.6, "mean": -13.2}}}, "largest_change_of_a_component_with_finer_meshes_and_sheets_in_r²SCAN": {"equal_mean_free_paths": {"1e-10_m3_C": 0.062, "percent_of_the_largest_component": 0.4}, "equal_relaxation_times": {"1e-10_m3_C": 0.043, "percent_of_the_largest_component": 0.3}}}, "copper_calculated_likewise": {"Hall_coefficient_at_295_K_1e-10_m3_C": {"with_the_phonons'_scattering": {"r²SCAN": -0.399, "PBEsol": -0.389, "RPBE": -0.477}, "equal_mean_free_paths": {"r²SCAN": -0.357, "PBEsol": -0.358, "LAK": -0.35, "HSE06": -0.375}, "equal_relaxation_times": {"r²SCAN": -0.452, "PBEsol": -0.453, "LAK": -0.444, "HSE06": -0.472}}, "transverse_magnetoresistance_at_100_T_nm_percent": {"r²SCAN": 0.027, "PBEsol": 0.027, "LAK": 0.027, "HSE06": 0.028}}, "structure_in_r²SCAN": {"conventional_cell": {"lengths_A": [11.2018, 11.2018, 5.6653], "angles_deg": [90.0, 90.0, 90.0]}, "primitive_vectors_A": [[-5.6009, 5.6009, 2.8326], [5.6009, -5.6009, 2.8326], [5.6009, 5.6009, -2.8326]], "fractional_sites": [["Hf", 0.3705, 0.2489, 0.1695], ["Hf", 0.0794, 0.201, 0.8305], ["Hf", 0.7511, 0.9206, 0.1216], ["Hf", 0.799, 0.6295, 0.8784], ["Hf", 0.6518, 0.1283, 0.688], ["Hf", 0.4403, 0.9638, 0.312], ["Hf", 0.8717, 0.5597, 0.5234], ["Hf", 0.0362, 0.3482, 0.4766], ["Hf", 0.2036, 0.6741, 0.9008], ["Hf", 0.7733, 0.3028, 0.0992], ["Hf", 0.3259, 0.2267, 0.5295], ["Hf", 0.6972, 0.7964, 0.4705], ["Sb", 0.9327, 0.7571, 0.2431], ["Sb", 0.514, 0.6896, 0.7569], ["Sb", 0.2429, 0.486, 0.1756], ["Sb", 0.3104, 0.0673, 0.8244]]}, "notes_on_the_results": {"doubts": ["In HSE06 the program warned of a possible lower state, with a gap or unpaired spins, though true metals can get that warning too. None was searched for.", "In r²SCAN its ρλ differs 2.1-fold between directions, so a polycrystal's Hall coefficient can lie far from this mean."]}, "run_times": ["relaxation of the crystal in our DFT code, with no result as it ran out of memory: 76 s on 32 vCPUs (AMD EPYC).", "relaxation of the crystal in our DFT code, with no result as it ran out of memory: 560 s on 60 vCPUs (AMD EPYC).", "r²SCAN relaxation of the crystal, with a search for lower electronic states, in our DFT code (16 atoms): 784 s on 32 vCPUs (AMD EPYC 9755).", "r²SCAN Fermi sheets at 295 K, with their orbits in a magnetic field, in our DFT code (16 atoms): 341 s on 16 vCPUs (AMD EPYC).", "r²SCAN Fermi sheets at 0 K, with their orbits in a magnetic field, in our DFT code (16 atoms): 164 s on 16 vCPUs (AMD EPYC).", "PBEsol Fermi sheets at 295 K, with their orbits in a magnetic field, in our DFT code (16 atoms): 268 s on 16 vCPUs (AMD EPYC).", "PBEsol Fermi sheets at 0 K, with their orbits in a magnetic field, in our DFT code (16 atoms): 276 s on 16 vCPUs (Intel Xeon).", "LAK Fermi sheets at 295 K, with their orbits in a magnetic field, in our DFT code (16 atoms): 911 s on 16 vCPUs (Intel Xeon).", "LAK Fermi sheets at 0 K, with their orbits in a magnetic field, in our DFT code (16 atoms): 196 s on 16 vCPUs (AMD EPYC).", "HSE06 Fermi sheets at 295 K, with their orbits in a magnetic field, in our DFT code (16 atoms): 724 s on 16 vCPUs (AMD EPYC).", "HSE06 Fermi sheets at 0 K, with their orbits in a magnetic field, in our DFT code (16 atoms): 1,231 s on 16 vCPUs (Intel Xeon).", "r²SCAN with spin–orbit coupling Fermi sheets at 295 K, with their orbits in a magnetic field, in our DFT code, in which at least one calculation stopped for want of memory, 2 runs: 167 to 195 s each on 16 vCPUs (Intel Xeon).", "r²SCAN with spin–orbit coupling Fermi sheets at 295 K, with their orbits in a magnetic field, in our DFT code (16 atoms): 537 s on 32 vCPUs (AMD EPYC 9755).", "r²SCAN with spin–orbit coupling Fermi sheets at 0 K, with their orbits in a magnetic field, in our DFT code, in which at least one calculation stopped for want of memory: 153 s on 16 vCPUs (AMD EPYC 9755).", "r²SCAN with spin–orbit coupling Fermi sheets at 0 K, with their orbits in a magnetic field, in our DFT code (16 atoms): 750 s on 32 vCPUs (AMD EPYC 9755).", "r²SCAN Fermi sheets at 0 K, with their orbits in a magnetic field, in our DFT code, in which at least one calculation stopped for want of memory: 997 s on 16 vCPUs (Intel Xeon).", "r²SCAN Fermi sheets at 0 K, with their orbits in a magnetic field, in our DFT code (16 atoms): 453 s on 32 vCPUs (Intel Xeon).", "r²SCAN with spin–orbit coupling Fermi sheets at 295 K, for the sum over their triangles, in our DFT code, in which at least one calculation stopped for want of memory: 136 s on 16 vCPUs (Intel Xeon).", "r²SCAN with spin–orbit coupling Fermi sheets at 295 K, for the sum over their triangles, in our DFT code, in which at least one calculation stopped for want of memory: 276 s on 32 vCPUs (AMD EPYC).", "r²SCAN with spin–orbit coupling Fermi sheets at 295 K, for the sum over their triangles, in our DFT code (16 atoms): 5,293 s on 32 vCPUs (Intel Xeon)."]}